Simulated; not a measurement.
{"formula": "C2H3CuN4S", "space_group": "P2_1/c", "property": "one free layer's structure and bands, and the energy to peel it off the crystal", "method": {"name": "r²SCAN+rVV10, with HSE06 for the gap that is marked so", "program": "dft", "known_error": "In our tests its exfoliation energies lay within the wide scatter of measurements for three crystals and 35% under the one measurement for a fourth, the gaps of 11 monolayers were on average a fifth narrower than tunnelling spectra give on a substrate (which itself narrows them), and the ionisation energies of three dichalcogenides were within 0.15 eV of the usual values on a substrate, so that with the narrow gaps their affinities came out 0.4 to 0.6 eV too large, while wide-gap BN's ionisation energy was 1.5 eV too small. Those tests were all without HSE06."}, "notes": ["X lies along the layer's a, and Y along its b.", "The layer's values leave out spin–orbit coupling.", "The shortest contact between the crystal's layers is H–H.", "The layer was relaxed with about 14 Å of vacuum between its images, keeping its symmetry, and wasn't tested for distortions or unstable vibrations. Its cell is converged to about 0.3% by its stress, with any steps made between relaxations in fixed cells.", "The space group and the ground state are the bulk crystal's, as are the sizes of the errors in the later notes, though their warnings about the method hold for the layer too.", "The remaining notes are on the crystal's structure and ground state.", "Another structure of this formula may hold other molecules, as an isomer does, and then isn't a form of the same compound.", "r²SCAN+rVV10 puts Cu's and Ag's filled d levels too high, so such a compound's gap is typically 0.6 to 1.1 eV too narrow, and can close."], "caution": "Some of these results are doubtful; see the notes after them.", "values": {"exfoliation_energy_meV_per_Å2": 18.6, "exfoliation_energy_meV_per_atom": 29, "layer_band_gap_eV": 2.64, "layer_gap_is_direct": null, "layer_least_direct_gap_eV": 2.64, "layer_least_direct_gap_at": "Γ", "layer_band_gap_hse06_eV": 3.85, "layer_ionisation_energy_eV": 4.14, "layer_electron_affinity_eV": 1.5, "layer_magnetic_order": "none", "layer_thickness_between_outermost_nuclei_Å": 7.45, "layer_strain_when_freed_percent": {"least": -0.9, "greatest": -0.6}, "layer_spacing_in_the_crystal_Å": 6.68, "shortest_contact_between_layers_Å": 2.66}, "structure": {"free_layer": {"layer_group_in_its_standard_setting": "p2_1/b11", "cell": {"a": 6.399, "b": 10.706, "gamma": 90.0}, "columns": ["element", "x", "y", "height_Å"], "atoms": [["Cu", 0.5899, 0.1559, -0.07], ["Cu", 0.9101, 0.6559, -0.07], ["Cu", 0.0899, 0.3441, 0.07], ["Cu", 0.4101, 0.8441, 0.07], ["C", 0.1789, 0.4779, -2.884], ["C", 0.3211, 0.9779, -2.884], ["C", 0.5119, 0.3966, -1.46], ["C", 0.9881, 0.8966, -1.46], ["C", 0.0119, 0.1034, 1.46], ["C", 0.4881, 0.6034, 1.46], ["C", 0.6789, 0.0221, 2.884], ["C", 0.8211, 0.5221, 2.884], ["N", 0.5822, 0.5134, -1.534], ["N", 0.9178, 0.0134, -1.534], ["N", 0.7324, 0.0092, -0.918], ["N", 0.7676, 0.5092, -0.918], ["N", 0.6458, 0.3207, -0.825], ["N", 0.8542, 0.8207, -0.825], ["N", 0.6928, 0.8945, -0.496], ["N", 0.8072, 0.3945, -0.496], ["N", 0.1928, 0.6055, 0.496], ["N", 0.3072, 0.1055, 0.496], ["N", 0.1458, 0.1793, 0.825], ["N", 0.3542, 0.6793, 0.825], ["N", 0.2324, 0.4908, 0.918], ["N", 0.2676, 0.9908, 0.918], ["N", 0.0822, 0.9866, 1.534], ["N", 0.4178, 0.4866, 1.534], ["H", 0.2182, 0.9971, -3.725], ["H", 0.2818, 0.4971, -3.725], ["H", 0.0224, 0.455, -3.232], ["H", 0.4776, 0.955, -3.232], ["H", 0.1725, 0.5577, -2.212], ["H", 0.3275, 0.0577, -2.212], ["H", 0.6725, 0.9423, 2.212], ["H", 0.8275, 0.4423, 2.212], ["H", 0.5224, 0.045, 3.232], ["H", 0.9776, 0.545, 3.232], ["H", 0.7182, 0.5029, 3.725], ["H", 0.7818, 0.0029, 3.725], ["S", 0.2301, 0.8413, -1.996], ["S", 0.2699, 0.3413, -1.996], ["S", 0.7301, 0.6587, 1.996], ["S", 0.7699, 0.1587, 1.996]], "relaxed_in": "r²SCAN+rVV10"}, "bulk_crystal": {"cell": {"a": 7.529, "b": 6.457, "c": 10.766, "beta": 117.52}, "sites": [["Cu", "4e", 0.0085, 0.0929, 0.1583], ["C", "4e", 0.2134, 0.0156, 0.4648], ["C", "4e", 0.4313, 0.6934, 0.6193], ["N", "4e", 0.0738, 0.1892, 0.9168], ["N", "4e", 0.1214, 0.1497, 0.359], ["N", "4e", 0.1345, 0.2299, 0.0509], ["N", "4e", 0.223, 0.0847, 0.5841], ["H", "4e", 0.33, 0.6835, 0.6656], ["H", "4e", 0.447, 0.1991, 0.3228], ["H", "4e", 0.4925, 0.5408, 0.6186], ["S", "4e", 0.2963, 0.7244, 0.9389]], "relaxed_in": "r²SCAN+rVV10", "starting_structure": "a measured one from the Crystallography Open Database"}}, "ground_state": {"method": "r²SCAN+rVV10", "program": "dft", "energy_above_hull_meV_per_atom": 314, "magnetic_order": "none"}, "notes_on_the_results": {"notes": ["The layer's gap comes out indirect, with its valence top at Γ and its conduction bottom at a point 0.7 of the way from Γ to Y, but by under 0.1 eV, too little for the method to settle.", "In HSE06, by the DFT code, at the same positions and without spin–orbit coupling, the layer's gap is 3.85 eV, direct or nearly so. The crystal's gap in HSE06 is 3.62 eV.", "The remaining notes are on the crystal's structure and ground state.", "Another structure of this formula, a measured one (COD 8107007) in space group P2_1/c too but with its atoms arranged differently, lies 28 meV per atom below the crystal."]}, "run_times": {"this_property": ["r²SCAN+rVV10 single point, 8 runs (44 atoms): from 11 s (48 k-points) to 28 s (12 k-points, cell with vacuum) on 16 vCPUs (Intel Xeon), summing to 2.1 min.", "r²SCAN+rVV10 relaxation in a fixed cell, 5 runs (44 atoms): from 29 s (48 k-points, 10 steps) to 60 s (12 k-points, cell with vacuum, 7 steps) on 16 vCPUs (Intel Xeon), summing to 3.7 min.", "r²SCAN+rVV10 single point with band energies, 2 runs (44 atoms, 12 k-points, cell with vacuum): 33 s (bands at 20 k-points) and 53 s (bands at 35 k-points) on 16 vCPUs (Intel Xeon).", "HSE06 single point with band energies (44 atoms, 4 k-points, bands at 2 k-points, cell with vacuum): 50 s on 32 vCPUs (Intel Xeon).", "HSE06 single point with band energies (44 atoms, 24 k-points, bands at 2 k-points): 43 s on 16 vCPUs (Intel Xeon).", "Together these used 2.6 vCPU-hours."]}}